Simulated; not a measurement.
{"formula": "FrNa2NbO4", "space_group": "I-42m", "property": "refractive index and optical absorption", "method": {"name": "r²SCAN by independent particles, moved to HSE06's gap, without excitons, local fields, phonons or spin–orbit coupling", "program": "dft", "known_error": "In our tests on 54 crystals with direct gaps over 1.2 eV, it missed the refractive index measured below the gap by 3% on average, while Abbe numbers were about a quarter too high, and absorption near the edge was often only half the measured."}, "notes": ["The onsets share the error of HSE06's gap. In our tests on 35 oxides of early transition metals to which it gave over 4 eV, HSE06's gap was always wider than the measured one, mostly an edge of absorption, by 1.0 eV on average.", "The remaining notes are on the crystal's structure and ground state.", "Nearly all the compounds of Fr from which the hull is built are copies of like elements' compounds, so a missing competing phase is likelier than usual.", "In a wide-gap oxide of Ti, V, Nb, Ta, Mo or W, the gap in r²SCAN is typically 0 to 15% below the measured edge of absorption, by our tests.", "With spin–orbit coupling a gap in r²SCAN is usually too narrow, so it needn't be nearer the real one than the gap without."], "caution": "Some of these results are doubtful; see the notes after them.", "structure": {"cell": {"a": 6.049, "c": 8.089}, "sites": [["Fr", "2a", 0, 0, 0], ["Na", "4d", 0, 0.5, 0.25], ["Nb", "2b", 0, 0, 0.5], ["O", "8i", 0.1747, 0.1747, 0.3636]], "relaxed_in": "r²SCAN", "starting_structure": "a guess, made by putting other elements into another crystal's structure, with its cell estimated from like compounds, by learned potentials and a fit to DFT's volumes"}, "values": {"refractive_index_at_long_wavelengths": 1.76, "electronic_permittivity": 3.09, "refractive_index_at_589_nm": 1.79, "refractive_index_at_589_nm_by_polarisation": {"across c": 1.78, "along c": 1.8}, "birefringence_at_long_wavelengths": 0.013, "birefringence_at_589_nm": 0.013, "abbe_number": 39, "onset_of_direct_absorption_at_1_per_μm_eV": 5.62, "onset_above_band_gap_eV": 0.61, "onset_of_direct_absorption_at_10_per_μm_eV": 6.56, "direct_absorption_at_589_nm_per_μm": 0, "efficiency_of_an_ideal_solar_cell_0.5_μm_thick_by_direct_absorption_percent": 0.0}, "ground_state": {"method": "r²SCAN", "program": "dft", "energy_above_hull_meV_per_atom": 58, "magnetic_order": "none"}, "notes_on_the_results": {"notes": ["Every transition is moved up by 0.90 eV, which makes the least direct gap 5.01 eV, as in HSE06. That is also its band gap.", "The transition across r²SCAN's least direct gap, at Γ, is weak: its Kane energy 2|p|²/m is 0.18 eV, as a mean over polarisations (0.28 across c and 0.00 along c). That is summed over the 2 transitions within about 0.03 eV of the lowest. The first transition at that point whose mean Kane energy is 1 eV or more lies 1.95 eV higher.", "Direct absorption that is under 1 per μm, but can still matter in a thick piece, begins at the least direct gap of 5.01 eV.", "Some polarisation reaches 1 per μm at 5.56 eV, and at 5.81 eV all of them do, a spread of 0.25 eV. By axis, it is first reached at 5.81 eV across c and 5.56 eV along c.", "Up to 12 eV, the mean ε₂, smoothed by 0.1 eV, has peaks of 4.6 at 7.2 eV and 5.5 at 8.8 eV.", "Spin–orbit coupling, which is left out, narrows the least direct gap by 0.24 eV, and may move the onsets by as much."]}, "run_times": {"this_property": ["HSE06 single point with band energies (8 atoms, 45 k-points, bands at 4 k-points): 10 s on 16 vCPUs (Intel Xeon).", "r²SCAN single point with independent-particle optics, 2 runs (8 atoms, 5×5×5 k-mesh): 14 s (1 k-point for the optics, 22 empty bands) and 2.1 min (35 empty bands, k·p interpolation between the k-points) on 4 vCPUs (Intel Xeon).", "Together these used 12 vCPU-minutes."]}}